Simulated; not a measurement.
{"formula": "CsMn2SnCl8", "space_group": "P-3", "property": "relaxed structure and formation energy", "method": {"name": "r²SCAN+U+rVV10 (U = 1.7 eV on Mn)", "program": "dft", "known_error": "On oxides and halides with a U in our tests, it missed measured formation enthalpies by 0.03 eV per atom and volumes by 2% on average. Its competing phases and elements may have used any of our builds. Put on one zero, their energies agreed within 0.13 meV per atom in nine of ten, but about one magnetic run in fifty ended in another state."}, "notes": ["A learned potential took the relaxation's first steps, and DFT finished it. No distortion of lower symmetry was looked for, except any that an order of spins or orbitals brings, so the crystal may be unstable against one.", "The values with spin–orbit coupling rest on a further run, with no atom moved and the spins started along c. All the others leave it out.", "The hull is built from a list of measured and predicted phases of these elements, in the same method. Most of those were relaxed by a learned potential and then loosely by DFT, which in a few left the potential's cell as it was.", "The energies of the metals with a U, and of O₂, F₂ and Cl₂, each have a shift that is fitted to measured formation enthalpies.", "A label such as Cl1 counts that element's sites, in the structure's order.", "The formation energy is relative to bcc Cs, Mn's fitted energy, grey Sn and Cl₂'s fitted energy.", "Our list of phases has no other structure of this formula, so none was compared.", "In our tests on five chlorides and bromides, the gap in r²SCAN with a U was up to 1.5 eV too narrow.", "r²SCAN+U+rVV10 can choose the wrong magnetic order, or give one to a crystal that really has none."], "caution": "Some of these results are doubtful; see the notes after them.", "values": {"formation_energy_eV_per_atom": -1.506, "energy_above_hull_meV_per_atom": 133, "band_gap_eV": 0.4, "gap_is_direct": false, "least_direct_gap_eV": 1.38, "density_g_per_cm3": 3.21, "volume_Å3_per_atom": 27.85, "magnetic_order": "ferromagnetic", "kind_of_order_is_decided_in_this_method": false, "net_moment_μB_per_formula_unit": 9.0, "formation_energy_with_spin_orbit_eV_per_atom": -1.503, "band_gap_with_spin_orbit_eV": 0.4, "dimensions_of_bonding": 3, "is_polar": false, "nearest_neighbours_Å": {"Mn–Cl": 2.29, "Sn–Cl": 2.62, "Cs–Cl": 3.72}, "neighbours": {"Cs": "12 Cl (6 at 3.72 and 6 at 3.75 Å) [CsCl₁₂ cuboctahedron]", "Mn": "4 Cl (1 at 2.29 and 3 at 2.39 Å) [MnCl₄ tetrahedron]", "Sn": "6 Cl at 2.62 Å [SnCl₆ octahedron]", "Cl1": "1 Mn at 2.29 Å and 3 Cs at 3.72 Å", "Cl2": "1 Mn at 2.39 Å, 1 Sn at 2.62 Å (Mn–Cl–Sn 122°) and 1 Cs at 3.75 Å"}, "lowest_mixture_of_other_formulas": [{"formula": "MnCl2", "space_group": "R-3m", "share_of_atoms": 0.5, "formation_energy_eV_per_atom": -1.635, "structure_is_from": "the Materials Project"}, {"formula": "Cs2SnCl6", "space_group": "Fm-3m", "share_of_atoms": 0.375, "formation_energy_eV_per_atom": -1.808, "structure_is_from": "the Materials Project"}, {"formula": "SnCl2", "space_group": "Pnma", "share_of_atoms": 0.125, "formation_energy_eV_per_atom": -1.144, "structure_is_from": "the Materials Project"}], "energy_above_that_mixture_meV_per_atom": 133}, "structure": {"cell": {"a": 6.435, "c": 9.317}, "sites": [["Cs", "1a", 0, 0, 0], ["Mn", "2d", "1/3", "2/3", 0.251], ["Sn", "1b", 0, 0, 0.5], ["Cl", "2d", "1/3", "2/3", 0.0057], ["Cl", "6g", -0.0203, 0.3167, 0.3328]], "relaxed_in": "r²SCAN+U+rVV10 (U = 1.7 eV on Mn)", "before_relaxation": {"source": "a calculated one from the Alexandria database", "space_group": "P-3", "cell": {"a": 6.696, "c": 10.033}, "sites": [["Cs", "1a", 0, 0, 0], ["Mn", "2d", "1/3", "2/3", 0.2663], ["Sn", "1b", 0, 0, 0.5], ["Cl", "2d", "1/3", "2/3", 0.0417], ["Cl", "6g", 0.0077, 0.3262, 0.3357]]}}, "notes_on_the_results": {"notes": ["Through its 4 Cl, Mn shares corners with 3 Sn. Through its 6 Cl, Sn shares corners with 6 Mn. That count leaves out Cs.", "The magnetic order is undecided, since the lowest states are too close to rank with confidence.", "The gap depends on the order: in r²SCAN+U+rVV10 and on the same k-points, another state, with opposed spins and no net moment, has a gap that is 0.22 eV wider.", "Occupations of the d shells' natural orbitals, out of 1 for each spin, with U = 1.7 eV on Mn: Mn, majority 1.00 × 2, 0.99 × 3 and minority 0.09, 0.07 × 2, 0.04 × 2.", "The electrons with a U may settle in several states, and this is the lowest that a search found in this cell.", "The band gap runs from the top of the valence bands at a point near k = (0.1, 0.21, 0.43) in the minority spin to the bottom of the conduction bands at Γ in the other. The least direct gap within one spin lies at Γ. Here k is in the reciprocal axes of the conventional cell."]}, "run_times": {"relaxation_and_ground_state": ["The learned potential PET-OMat, first guess at the structure, which DFT may not use (12 atoms): 7 s on 4 vCPUs (AMD EPYC).", "r²SCAN+U+rVV10 single point, 3 runs (12 atoms, spin-polarised): from 7 s (18 k-points, light settings) to 25 s (24 k-points) on 4 vCPUs (Intel Xeon), summing to 40 s.", "r²SCAN+U+rVV10 single point, 18 runs (spin-polarised): from 9 s (12 atoms, 81 k-points, light settings) to 31 s (24 atoms, 36 k-points, light settings) on 16 vCPUs, summing to 5.1 min.", "r²SCAN+U+rVV10 relaxation, 2 runs (12 atoms, spin-polarised): 12 s (72 k-points, 2 steps) and 14 s (48 k-points, 7 steps) on 16 vCPUs (Intel Xeon).", "r²SCAN+U+rVV10 search for the lowest filling of the orbitals (12 atoms, 9 k-points, spin-polarised, light settings): 22 s on 4 vCPUs (Intel Xeon).", "r²SCAN+U+rVV10 single point with band energies, 3 runs (12 atoms, spin-polarised): from 9 s (36 k-points, bands at 17 k-points) to 36 s (150 k-points, bands at 91 k-points) on 16 vCPUs (Intel Xeon), summing to 63 s.", "r²SCAN+U+rVV10+SOC single point with band energies (12 atoms, 36 k-points, bands at 17 k-points): 20 s on 16 vCPUs (Intel Xeon).", "Together these used 1.9 vCPU-hours."]}}